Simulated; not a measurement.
{"formula": "V2IrPd", "space_group": "P4/mmm", "property": "Mössbauer parameters", "of": {"nucleus": "193Ir"}, "method": {"name": "r²SCAN", "program": "dft", "known_error": "These runs use the DFT code's usual PAW data, as the ground state did."}, "notes": ["The hyperfine field rests on the calculated magnetic order, leaves out its orbital and dipolar parts, which can be as large, and isn't given as a value. It has hardly been tested at this nucleus, and may be several times off.", "Spin–orbit coupling is left out, which can move the gradients at and beside Ir. In our tests it moved some heavy elements' by next to nothing, and Bi's in Bi₂Se₃ by over half.", "The gradients are those of the magnetic state, whose order, uneven filling of the orbitals or slight distortion can give a site a gradient or an asymmetry that the structure's symmetry forbids.", "The remaining notes are on the crystal's structure and ground state.", "r²SCAN can give a metal moments that are too large, or that the real one lacks, and can choose the wrong order."], "structure": {"cell": {"a": 2.728, "c": 7.507}, "sites": [["V", "2g", 0, 0, 0.2402], ["Ir", "1c", 0.5, 0.5, 0], ["Pd", "1d", 0.5, 0.5, 0.5]], "relaxed_in": "r²SCAN", "starting_structure": "a calculated one from the Alexandria database"}, "values": {"sites": {"Ir": {"isomer_shift_mm_per_s": 1.45, "quadrupole_splitting_mm_per_s": 1.25, "Vzz_1e21_V_per_m2": 8.1, "asymmetry": 0, "Vzz_axis": "along c", "contact_hyperfine_field_T": null}}}, "ground_state": {"method": "r²SCAN", "program": "dft", "energy_above_hull_meV_per_atom": 77, "magnetic_order": "antiferromagnetic"}, "notes_on_the_results": {"notes": ["The parameters are for atoms at rest. Velocities are for the γ ray of 73 keV. The splitting has the sign of eQVzz, for the ground level's tabulated quadrupole moment Q of +751 mb (Stone, IAEA, INDC(NDS)-0833, 2021).", "At Ir the calculation gives a contact hyperfine field of zero.", "By Löwdin's projections in the DFT code, Ir's d orbitals hold 7.92 electrons, and dxy + dx²−y² − (dxz + dyz)/2 − dz² is +0.02, with z along the axis of Vzz. These counts move charge from anions to cations, so they compare only between sites with like neighbours, and to about 0.03 electron. A positive imbalance makes Vzz more positive, but uneven p orbitals, which aren't counted, often outweigh it.", "The isomer shift is against Ir metal, from the density at the nucleus by a straight line that is fitted to the measured shifts of 7 sites. So few sites make the known error itself unsure, and five of them are complex ions, which we calculated in salts of our own choice."]}, "run_times": {"this_property": ["r²SCAN single point with electric field gradients (8 atoms, 3,584 k-points, spin-polarised): 1.9 min on 16 vCPUs (Intel Xeon).", "r²SCAN single point with electric field gradients on a coarser k-mesh as a check (8 atoms, 1,690 k-points, spin-polarised): 3.9 min on 4 vCPUs (Intel Xeon).", "r²SCAN single point (8 atoms, 1,944 k-points, spin-polarised): 33 s on 16 vCPUs (AMD EPYC).", "Together these used 55 vCPU-minutes."]}}